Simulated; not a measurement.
{"reaction": "[Fe(C₆H₅O₇)(H₂O)₃]⁻ ⇌ [Fe(C₆H₅O₇)(OH)(H₂O)₂]²⁻ + H⁺", "what": "Loss of a proton from Fe(II) with 1 × citrate, at a net charge of −1", "ligand": {"name": "citrate", "as_a_neutral_molecule": "C₆H₈O₇", "SMILES_without_its_movable_protons,_and_with_its_donors_numbered": "[O-:1]C(CC([O-:4])=[O:5])(CC([O-:6])=[O:7])C([O-:2])=[O:3]"}, "about": "An equilibrium in water at 25 °C and infinite dilution, of the sort that decides what wet etches, cleans and polishes dissolve and keep in solution. A complex here has one central atom, and is given in its lowest form found, with whatever number of bound waters that has. Ions and ligands are crossed to fill series, so many of these species would really precipitate, polymerise or react further, or form too slowly to be seen, and none of that is considered.", "series": ["Loss of a proton from M(II) with 1 × citrate, at a net charge of −1", "Loss of a proton from Fe(II) with 1 × L, at a net charge of −1", "Loss of a proton from Fe(II) with n × citrate, at a net charge of +2 − 3n", "Loss of a proton from Fe(II) with 1 × citrate, at a net charge of q"], "method": {"solvent": "There are two models of the water, both inside a continuum. The fuller one gives each solute 12 explicit outer waters, beyond any that are bound to its centre. The other has no outer waters. The continuum has no hydrogen bonds, and hydrates small or highly charged ions too weakly, so without outer waters a reaction that neutralises charge is often too favourable by many powers of ten.", "structures": "The learned potential OrbMol-v2, with a cheap continuum and corrections from DFT, searched the number of bound waters, the donors, the protons' places, the shape and the conformation. The lowest forms were then relaxed in B3LYP-D4 by PySCF, in C-PCM water with SMD's radii, with def2-SVP on H to F, def2-TZVP on heavier atoms (less the main groups' f functions), and diffuse functions on N, chalcogens and halogens. They were ranked by their free energy in ωB97M-V, the main method, less 8 kJ/mol for each bound water, which is our estimate of its gain from outer waters. The lowest was given outer waters, as were any close second and any likely form with one or two more bound waters, which may last only among outer ones. The lowest of those was then taken, by that method and the potential's vibrations, or by DFT's own where those were in doubt. It's used in every method. The model with no outer waters uses the form from which that cluster was begun, which needn't be its own lowest. Except under its clusters, a species is described below as it is with no outer waters.", "outer_waters": "The learned potential searched about 250 arrangements of the outer waters on that form, and B3LYP-D4 relaxed the whole of the likeliest cluster in which the solute keeps its protons and ligands. Its vibrations are from one-sided differences of DFT's forces, less the potential's estimate of their anharmonic error. A solute X has the chemical potential of X(H₂O)₁₂, less that of (H₂O)₁₂ at a twelfth of the liquid's concentration. One minimum so stands for the liquid's many arrangements. Bound waters may come off as it relaxes, which leaves more than 12 outer ones, and those further ones are subtracted at water's own chemical potential. The solute's conformation isn't searched again among the waters, so it may keep an inner hydrogen bond that they would really open. A free ligand, or an ion with only water's ligands, usually has the mean of two or three independent searches. Any CCSD(T) value with outer waters is ωB97M-V's, plus what CCSD(T) changes in the reaction without them, in which each proton is for this counted as H₃O⁺ less H₂O. There is none if a species has another form among the waters.", "free_energies": "All methods share the terms for nuclear motion: a rigid rotor with B3LYP-D4's unscaled harmonic vibrations, from differences of its forces, with Grimme's free-rotor entropy for modes under about 100 cm⁻¹. Small imaginary wavenumbers, which waters' nearly free turns often give, count as real. The terms include the spin's multiplicity and the symmetry number, which for a complex and its clusters is that of its donors on the nearest ideal polyhedron, halved if it's chiral and its ligand isn't. A linear complex has the whole molecule's, if that is larger. Other forms, conformers and orbital degeneracy aren't counted. Solutes are at 1 mol/L, and water is the pure liquid.", "stand_ins": "So it searched again, with a closed-shell element standing in for the centre, for the forms and outer waters of [Fe(C₆H₅O₇)(H₂O)₃]⁻, and for the forms and outer waters of [Fe(C₆H₅O₇)(OH)(H₂O)₂]²⁻. DFT relaxed both results with the real element, and the second was taken if it was clearly lower or a new form.", "energies": "Final energies are single points by PySCF, in the def2-TZVPD basis with density fitting, in SMD's continuum of water at 25 °C, with SMD18's radii for Br and I and at least 2 Å for each metal. Elements past Kr have def2's scalar-relativistic core potentials, and there is no other relativity, no spin–orbit coupling and no counterpoise correction. The second continuum is C-PCM, with 1.2 times the van der Waals radii (1.32 Å for H, and at least 2.4 Å for metals) and no surface tensions. The values in a vacuum are on the same structures. There most ions with two or more negative charges don't bind their last electrons, which only the basis holds in. Open shells are unrestricted. Several fillings of the centre's open shell were tried where its levels lie close.", "water": "With outer waters, a water molecule's chemical potential is the step from (H₂O)₁₂ to (H₂O)₁₃, by the means of about 16 searches of each. Without them, it's that of one molecule in the continuum, at 55.34 mol/L.", "protons": "With outer waters, the proton's chemical potential is calculated, as the step from (H₂O)₁₂ to H⁺(H₂O)₁₂. Without them it isn't calculated: its hydration free energy is −1112.5 kJ/mol, which Tissandier and colleagues derived from measurements (as given by Kelly, Cramer and Truhlar, J. Phys. Chem. B 111, 408).", "properties": "Charges, spins and Wiberg's bond orders are of ωB97M-V's orbitals in SMD, in intrinsic atomic orbitals that are built on the free atoms' Hartree–Fock orbitals. The frontier levels are that calculation's too, where the lowest empty one is often a diffuse state, and the dipole is about the centre of mass.", "tests": "Of 464 species that were searched again with twice the starts, 13 came out over 14 kJ/mol lower with outer waters, which is 2.5 powers of ten in a constant, and 13 as much higher. The largest fall was 25 kJ/mol. Of 925 searches of outer waters on ions that had several, 1 ended over 25 kJ/mol above their middle one, or the lower of two. Such a stray is left out, but wouldn't be noticed in a complex with a ligand, which nearly always has only one. In 189 reactions with no outer waters, ωB97M-V/def2-QZVPPD was 2.9 kJ/mol from the main method on average (4.2% of their free energies' mean size). In 189 reactions with no outer waters, ωB97M-V by Psi4 was 0.9 kJ/mol from the main method on average (1.3% of their free energies' mean size).", "runs": "The runs below include those on rival forms, whose warnings needn't apply to the forms that are used."}, "results": [{"model": "with 12 outer waters", "equation": "[Fe(C₆H₅O₇)(H₂O)₃]⁻ ⇌ [Fe(C₆H₅O₇)(OH)(H₂O)₂]²⁻ + H⁺", "known_error": "Against 183 pKa values of complexes and oxoacids that were measured, or follow from measured constants, ωB97M-V's values with 12 outer waters were 1.6 powers of ten off on average (26% of their mean size), with a mean error of −0.3. The other methods' average misses were: PBE0-D3(BJ) 2.2, r²SCAN-D4 2.6, CCSD(T) 2.1 (on 81). Between like-charged cases that differ only in the ion or the ligand, the 1548 changes were off by 55% of their measured mean size, and 90% of the 1221 of a power of ten or more had the right sign. Within one oxidation state, the 563 changes were off by 80% of their measured mean size, and 85% of the 362 of a power of ten or more had the right sign. The check of ωB97M-V, whose marks were 2 powers of ten, 50% and 85%, was missed. For the 29 with this case's charges, the mean error was +0.0, with a standard deviation of 1.6. For the 13 with this ligand, the mean error was −0.9, with a standard deviation of 1.4. Too few have this ion to give an error for those.", "scatter": "Independent searches of one solute's outer waters scatter by about 6 kJ/mol, which here is a standard deviation of about 1.4 in the value.", "pKa": {"ωB97M-V": 10.2, "PBE0-D3(BJ)": 9.9, "r²SCAN-D4": 8.2}, "agreement": "The 3 methods agree in sign, and span 2.0, or 20% of ωB97M-V's value. They share the structures and the model of the water, whose errors aren't in that spread."}, {"model": "with no outer waters", "equation": "[Fe(C₆H₅O₇)(H₂O)₃]⁻ ⇌ [Fe(C₆H₅O₇)(OH)(H₂O)₂]²⁻ + H⁺", "known_error": "Against 184 pKa values of complexes and oxoacids that were measured, or follow from measured constants, ωB97M-V's values with no outer waters were 3.7 powers of ten off on average (61% of their mean size), with a mean error of −1.6. The other methods' average misses were: PBE0-D3(BJ) 3.7, r²SCAN-D4 3.6, LC-ωPBE-D3(BJ) 3.8, CCSD(T) 4.3 (on 98). Between like-charged cases that differ only in the ion or the ligand, the 1583 changes were off by 91% of their measured mean size, and 87% of the 1256 of a power of ten or more had the right sign. Within one oxidation state, the 564 changes were off by 118% of their measured mean size, and 85% of the 363 of a power of ten or more had the right sign. The check of ωB97M-V, whose marks were 2 powers of ten, 50% and 85%, was missed. For the 29 with this case's charges, the mean error was +2.8, with a standard deviation of 2.9. For the 13 with this ligand, the mean error was −1.4, with a standard deviation of 2.1. Too few have this ion to give an error for those.", "pKa": {"ωB97M-V": 9.7, "PBE0-D3(BJ)": 12.8, "r²SCAN-D4": 11.0, "LC-ωPBE-D3(BJ)": 12.7}, "agreement": "The 4 methods agree in sign, and span 3.1, or 32% of ωB97M-V's value. They share the structures and the model of the water, whose errors aren't in that spread.", "in_another_continuum": {"ωB97M-V in C-PCM": 11.2}}], "free_energy's_parts_kJ_per_mol": {"ωB97M-V energy in a vacuum": 1593.2, "ωB97M-V SMD solvation": -369.1, "the protons' cited hydration": -1112.5, "B3LYP-D4 nuclear motion, with spin and symmetry": -56.4, "total with no outer waters": 55.1, "ωB97M-V change to the model with outer waters": 2.8, "total with 12 outer waters": 58.0}, "species": [{"species": "[Fe(C₆H₅O₇)(H₂O)₃]⁻", "spin": "quintet", "spins_tried": ["quintet"], "ωB97M-V_⟨S²⟩": 6.006, "coordination_number": 6, "shape": "octahedral", "opposite_each_other": ["H₂O and alcohol OH of C₆H₅O₇", "H₂O and carboxyl O (like atom 2) of C₆H₅O₇", "H₂O and carboxyl O (like atom 4) of C₆H₅O₇"], "bonds_to_the_centre": [{"donor": "carboxyl O (like atom 4) of C₆H₅O₇", "B3LYP-D4_lengths_Å": [2.058], "ωB97M-V_bond_orders": [0.22]}, {"donor": "carboxyl O (like atom 2) of C₆H₅O₇", "B3LYP-D4_lengths_Å": [2.105], "ωB97M-V_bond_orders": [0.19]}, {"donor": "alcohol OH of C₆H₅O₇", "B3LYP-D4_lengths_Å": [2.151], "ωB97M-V_bond_orders": [0.15]}, {"donor": "H₂O", "B3LYP-D4_lengths_Å": [2.17, 2.184, 2.193], "ωB97M-V_bond_orders": [0.15, 0.14, 0.14]}], "ωB97M-V_charges_e": {"Fe": 1.41, "C₆H₅O₇": -2.66, "H₂O, on average": 0.08}, "ωB97M-V_spin_on_the_centre": 3.77, "the_ligands'_movable_protons_are_on": {"alcohol O, bound to the centre": 1}, "most_positive_proton": {"on": "O", "ωB97M-V_charge_e": 0.433, "B3LYP-D4_bond_length_Å": 0.971}, "ωB97M-V_levels_eV": {"highest filled": -8.228, "lowest empty": 0.619}, "ωB97M-V_dipole_D": 25.88, "ωB97M-V_SMD_solvation_energy_kJ_per_mol": -474.4, "B3LYP-D4_zero_point_energy_kJ_per_mol": 498.5, "symmetry_number": 0.5, "searched": {"relaxations by the learned potential": 1232, "constitutions ranked by DFT": 128, "forms that DFT began to relax": 30}, "other_forms": [{"form": "[Fe(C₆H₅O₇)(H₂O)₂]⁻", "spin": "quintet", "shape": "trigonal bipyramidal", "donors": {"alcohol OH of C₆H₅O₇": 1, "carboxyl O (like atom 4) of C₆H₅O₇": 1, "carboxyl O (like atom 2) of C₆H₅O₇": 1, "H₂O": 2}, "the_ligands'_movable_protons_are_on": {"alcohol O, bound to the centre": 1}, "free_energy_above_it_with_no_outer_waters_kJ_per_mol": {"ωB97M-V": 16.8, "PBE0-D3(BJ)": 10.4, "r²SCAN-D4": 14.8, "LC-ωPBE-D3(BJ)": 9.2}}, {"form": "[Fe(C₆H₅O₇)(H₂O)₄]⁻", "spin": "quintet", "shape": "octahedral", "donors": {"carboxyl O (like atom 4) of C₆H₅O₇": 2, "H₂O": 4}, "the_ligands'_movable_protons_are_on": {"alcohol O": 1}, "free_energy_above_it_with_no_outer_waters_kJ_per_mol": {"ωB97M-V": 39.3, "PBE0-D3(BJ)": 42.6, "r²SCAN-D4": 35.3, "LC-ωPBE-D3(BJ)": 49.5}}], "B3LYP-D4_harmonic_wavenumbers_cm⁻¹": "38 49 57 60 66 76 88 93 102 109 119 127 131 164 172 192 199 224 245 272 276 299 306 315 324 335 363 390 412 419 456 502 519 528 543 545 577 621 683 728 752 829 843 889 914 944 955 959 1071 1090 1170 1198 1276 1306 1317 1377 1394 1398 1416 1419 1459 1580 1581 1582 1588 1604 1625 2956 3052 3055 3122 3151 3748 3755 3757 3824 3829 3832", "B3LYP-D4_atoms_Å": "Fe 0.000 0.000 0.000; O -1.149 1.440 1.111; C -2.478 1.393 0.563; C -3.192 2.710 0.911; C -2.430 3.965 0.465; O -3.082 4.981 0.132; O -1.154 3.905 0.494; C -3.215 0.203 1.192; C -2.619 -1.201 1.043; O -1.409 -1.353 0.647; O -3.350 -2.162 1.357; C -2.402 1.209 -0.987; O -1.298 0.777 -1.464; O -3.414 1.462 -1.665; H -4.205 2.717 0.492; H -3.287 2.765 2.009; H -4.245 0.173 0.809; H -3.291 0.389 2.277; O 1.426 1.560 -0.586; O 1.410 -0.535 1.581; O 1.023 -1.395 -1.311; H 1.703 -1.460 1.612; H 2.196 1.628 0.001; H 1.772 -1.897 -0.953; H -0.861 2.395 0.947; H 1.031 2.447 -0.592; H 0.471 -2.046 -1.771; H 1.119 -0.329 2.483", "its_clusters_with_outer_waters": [{"hydrogen_bonds_given_to_the_outer_waters": 6, "hydrogen_bonds_taken_from_them": 9, "ωB97M-V_charge_on_them_e": -0.23, "B3LYP-D4_bonds_to_the_centre_Å": {"carboxyl O (like atom 4) of C₆H₅O₇": [2.106], "carboxyl O (like atom 2) of C₆H₅O₇": [2.133], "alcohol OH of C₆H₅O₇": [2.224], "H₂O": [2.11, 2.138, 2.174]}, "ωB97M-V_chemical_potential_less_that_with_no_outer_waters_kJ_per_mol": -38.3}], "the_first_cluster's_B3LYP-D4_atoms_Å": "Fe 0.000 0.000 0.000; O -1.143 1.336 1.362; C -2.502 1.354 0.890; C -3.183 2.648 1.374; C -2.445 3.928 0.979; O -3.086 4.950 0.682; O -1.157 3.867 1.010; C -3.218 0.136 1.483; C -2.555 -1.225 1.313; O -1.488 -1.351 0.631; O -3.111 -2.200 1.880; C -2.520 1.285 -0.668; O -1.423 0.990 -1.243; O -3.596 1.503 -1.256; H -4.219 2.684 1.018; H -3.207 2.623 2.476; H -4.234 0.065 1.065; H -3.341 0.293 2.566; O 1.427 1.484 -0.461; O 1.479 -0.933 1.292; O 0.505 -1.348 -1.581; H 1.875 -1.710 0.827; H 2.076 1.625 0.265; H 1.277 -1.940 -1.546; H -0.843 2.292 1.283; H 1.090 2.380 -0.736; H 0.340 -1.038 -2.496; H 1.121 -1.281 2.161; O 1.610 2.383 4.013; H 2.132 2.028 3.259; H 1.214 3.223 3.680; O -1.281 -3.779 3.141; H -1.682 -4.302 3.850; H -2.024 -3.288 2.709; O 0.407 3.858 -1.186; H -0.191 4.001 -0.411; H 1.029 4.600 -1.171; O 2.958 1.282 1.823; H 3.921 1.177 1.831; H 2.583 0.371 1.723; O 0.362 4.697 3.129; H 0.955 5.393 2.809; H -0.195 4.458 2.350; O 2.138 -3.123 -0.193; H 2.836 -3.775 -0.037; H 1.282 -3.557 0.064; O -3.630 0.549 -3.885; H -2.700 0.295 -4.033; H -3.625 0.912 -2.969; O -0.370 -3.903 0.452; H -0.516 -4.181 1.377; H -0.789 -3.009 0.435; O -5.357 -1.916 3.423; H -4.552 -2.012 2.857; H -5.674 -2.822 3.553; O -0.718 0.032 -3.664; H -0.215 0.691 -4.165; H -1.017 0.500 -2.843; O 0.540 -1.728 3.640; H -0.138 -2.434 3.536; H 0.051 -0.895 3.859; O -0.602 0.728 4.031; H 0.199 1.304 4.108; H -0.910 0.907 3.117"}, {"species": "[Fe(C₆H₅O₇)(OH)(H₂O)₂]²⁻", "spin": "quintet", "spins_tried": ["quintet"], "ωB97M-V_⟨S²⟩": 6.006, "coordination_number": 6, "shape": "octahedral", "opposite_each_other": ["H₂O and alcohol OH of C₆H₅O₇", "H₂O and carboxyl O (like atom 4) of C₆H₅O₇", "OH and carboxyl O (like atom 2) of C₆H₅O₇"], "bonds_to_the_centre": [{"donor": "carboxyl O (like atom 2) of C₆H₅O₇", "B3LYP-D4_lengths_Å": [2.132], "ωB97M-V_bond_orders": [0.17]}, {"donor": "carboxyl O (like atom 4) of C₆H₅O₇", "B3LYP-D4_lengths_Å": [2.173], "ωB97M-V_bond_orders": [0.16]}, {"donor": "alcohol OH of C₆H₅O₇", "B3LYP-D4_lengths_Å": [2.195], "ωB97M-V_bond_orders": [0.14]}, {"donor": "OH", "B3LYP-D4_lengths_Å": [1.96], "ωB97M-V_bond_orders": [0.35]}, {"donor": "H₂O", "B3LYP-D4_lengths_Å": [2.223, 2.321], "ωB97M-V_bond_orders": [0.13, 0.1]}], "ωB97M-V_charges_e": {"Fe": 1.38, "C₆H₅O₇": -2.71, "H₂O, on average": 0.06, "OH": -0.79}, "ωB97M-V_spin_on_the_centre": 3.76, "the_ligands'_movable_protons_are_on": {"alcohol O, bound to the centre": 1}, "most_positive_proton": {"on": "O", "ωB97M-V_charge_e": 0.428, "B3LYP-D4_bond_length_Å": 0.97}, "ωB97M-V_levels_eV": {"highest filled": -7.731, "lowest empty": 0.775}, "ωB97M-V_dipole_D": 12.27, "ωB97M-V_SMD_solvation_energy_kJ_per_mol": -843.6, "B3LYP-D4_zero_point_energy_kJ_per_mol": 463.0, "symmetry_number": 0.5, "searched": {"relaxations by the learned potential": 616, "constitutions ranked by DFT": 64, "forms that DFT began to relax": 18}, "other_forms": [{"form": "[Fe(C₆H₅O₇)(OH)(H₂O)]²⁻", "spin": "quintet", "shape": "trigonal bipyramidal", "donors": {"alcohol OH of C₆H₅O₇": 1, "carboxyl O (like atom 4) of C₆H₅O₇": 1, "carboxyl O (like atom 2) of C₆H₅O₇": 1, "OH": 1, "H₂O": 1}, "the_ligands'_movable_protons_are_on": {"alcohol O, bound to the centre": 1}, "free_energy_above_it_with_no_outer_waters_kJ_per_mol": {"ωB97M-V": 4.3, "PBE0-D3(BJ)": -1.5, "r²SCAN-D4": 2.7, "LC-ωPBE-D3(BJ)": -2.4}}, {"form": "[Fe(C₆H₅O₇)(OH)(H₂O)₃]²⁻", "spin": "quintet", "shape": "octahedral", "donors": {"alcohol OH of C₆H₅O₇": 1, "carboxyl O (like atom 2) of C₆H₅O₇": 1, "H₂O": 3, "OH": 1}, "the_ligands'_movable_protons_are_on": {"alcohol O, bound to the centre": 1}, "free_energy_above_it_with_no_outer_waters_kJ_per_mol": {"ωB97M-V": 31.7, "PBE0-D3(BJ)": 27.7, "r²SCAN-D4": 26.1, "LC-ωPBE-D3(BJ)": 34.2}}], "B3LYP-D4_harmonic_wavenumbers_cm⁻¹": "58i 11i 41 51 56 66 69 74 82 100 108 115 121 144 151 183 198 208 224 244 259 279 308 319 332 386 390 407 443 456 460 471 526 550 561 577 620 676 721 748 831 844 892 911 938 949 954 1073 1088 1173 1197 1276 1303 1314 1379 1398 1401 1425 1432 1455 1571 1578 1581 1596 1621 3052 3056 3080 3114 3148 3749 3760 3820 3828 3838", "B3LYP-D4_atoms_Å": "Fe 0.000 0.000 0.000; O 0.532 1.639 -1.359; C -0.271 1.499 -2.542; C -0.366 2.870 -3.233; C -0.905 3.988 -2.330; O -1.563 4.918 -2.853; O -0.618 3.918 -1.088; C 0.404 0.481 -3.468; C 0.632 -0.947 -2.952; O 1.085 -1.769 -3.784; O 0.376 -1.245 -1.741; C -1.694 0.994 -2.148; O -1.825 0.505 -0.980; O -2.607 1.077 -2.992; H 0.652 3.167 -3.541; H -0.975 2.798 -4.141; H 1.393 0.879 -3.750; H -0.175 0.406 -4.401; O -1.101 -1.617 1.056; O 1.675 -0.278 0.980; O -0.830 1.497 1.568; H 0.233 2.519 -0.979; H -0.764 -2.511 0.888; H -1.134 -1.537 2.023; H 2.416 0.243 0.640; H -0.126 1.751 2.187; H -1.046 2.317 1.096", "its_clusters_with_outer_waters": [{"hydrogen_bonds_given_to_the_outer_waters": 5, "hydrogen_bonds_taken_from_them": 13, "ωB97M-V_charge_on_them_e": -0.67, "B3LYP-D4_bonds_to_the_centre_Å": {"carboxyl O (like atom 2) of C₆H₅O₇": [2.113], "carboxyl O (like atom 4) of C₆H₅O₇": [2.184], "alcohol OH of C₆H₅O₇": [2.239], "OH": [1.995], "H₂O": [2.161, 2.278]}, "ωB97M-V_chemical_potential_less_that_with_no_outer_waters_kJ_per_mol": -42.5}], "the_first_cluster's_B3LYP-D4_atoms_Å": "Fe 0.000 0.000 0.000; O 0.425 1.341 -1.742; C -0.639 1.200 -2.697; C -0.660 2.446 -3.602; C -0.780 3.755 -2.823; O -1.512 4.676 -3.265; O -0.105 3.845 -1.746; C -0.377 -0.049 -3.550; C -0.123 -1.393 -2.864; O 0.007 -2.385 -3.630; O -0.029 -1.483 -1.604; C -1.982 1.044 -1.920; O -1.895 0.559 -0.749; O -3.056 1.375 -2.462; H 0.299 2.479 -4.145; H -1.460 2.364 -4.344; H 0.509 0.146 -4.175; H -1.217 -0.187 -4.247; O -0.995 -1.454 1.251; O 1.915 -0.202 0.521; O -0.383 1.592 1.584; H 0.427 2.318 -1.512; H -0.642 -2.364 1.204; H -1.253 -1.234 2.167; H 2.480 -0.043 -0.257; H 0.509 1.837 1.931; H -0.805 2.423 1.237; O 2.268 1.760 2.227; H 2.498 1.392 3.093; H 2.237 0.970 1.597; O 0.800 -4.818 -2.558; H 0.518 -3.957 -2.951; H 0.727 -4.651 -1.597; O -1.588 3.815 0.575; H -2.483 3.513 0.286; H -1.067 3.882 -0.257; O -3.935 3.511 -4.070; H -3.695 2.689 -3.595; H -3.136 4.061 -3.922; O 3.005 0.422 -2.191; H 2.100 0.805 -2.155; H 3.595 1.188 -2.241; O -2.468 6.301 -1.219; H -2.298 5.758 -0.433; H -2.098 5.762 -1.958; O -3.898 0.481 1.135; H -3.212 0.410 0.430; H -3.384 0.410 1.966; O 0.340 -3.654 0.052; H 1.181 -3.396 0.500; H 0.203 -2.940 -0.616; O 2.594 -2.626 1.282; H 2.534 -2.657 2.248; H 2.346 -1.679 1.030; O -4.119 2.931 -0.219; H -3.910 2.501 -1.072; H -4.178 2.169 0.399; O -1.992 0.179 3.235; H -1.965 0.421 4.172; H -1.373 0.798 2.769; O -0.114 -2.174 -6.348; H -0.075 -2.243 -5.361; H 0.006 -3.082 -6.663"}], "run_times": ["a search by a learned potential (OrbMol-v2, with a cheap continuum), with single points by B3LYP-D4 in C-PCM water in PySCF (34 atoms): 2,028 s on 16 vCPUs (AMD EPYC).", "relaxation of the likeliest forms by B3LYP-D4 in C-PCM water, in PySCF, 8 runs (24 to 34 atoms): 682 to 4,726 s each on 16 vCPUs (AMD EPYC, Intel Xeon).", "a search by a learned potential (OrbMol-v2, with a cheap continuum), with single points and forces by B3LYP-D4 in C-PCM water in PySCF, 2 runs (33 to 34 atoms): 2,284 to 3,134 s each on 16 vCPUs (AMD EPYC).", "a search by a learned potential (OrbMol-v2, with a cheap continuum and a closed-shell stand-in for the centre), with single points by B3LYP-D4 in C-PCM water in PySCF (31 atoms): 1,736 s on 16 vCPUs (Intel Xeon).", "a search by a learned potential (OrbMol-v2, with a cheap continuum and a closed-shell stand-in for the centre), with single points and forces by B3LYP-D4 in C-PCM water in PySCF, 2 runs (33 to 34 atoms): 2,406 to 3,219 s each on 16 vCPUs (AMD EPYC, Intel Xeon).", "a search by a learned potential (OrbMol-v2, with a cheap continuum), with single points by B3LYP-D4 in C-PCM water in PySCF (3 atoms): 18 s on 8 vCPUs (AMD EPYC).", "relaxation of the likeliest forms by B3LYP-D4 in C-PCM water, in PySCF (3 atoms): 17 s on 4 vCPUs (AMD EPYC).", "vibrations by B3LYP-D4 in C-PCM water, in PySCF (3 atoms): 5 s on 4 vCPUs (AMD EPYC).", "def2-TZVPD single points in PySCF, in four functionals in SMD water, and in ωB97M-V also in C-PCM and a vacuum (3 atoms): 11 s on 4 vCPUs (AMD EPYC).", "def2-TZVPD single points in PySCF, in four functionals in SMD water, and in ωB97M-V also in C-PCM and a vacuum, 11 runs (24 to 31 atoms): 1,014 to 2,475 s each on 8 vCPUs (AMD EPYC, Intel Xeon).", "def2-TZVPD single points in PySCF, in four functionals in SMD water, and in ωB97M-V also in C-PCM and a vacuum, 2 runs (33 to 34 atoms): 1,158 to 1,506 s each on 16 vCPUs (AMD EPYC, Intel Xeon).", "vibrations by B3LYP-D4 in C-PCM water, in PySCF, 5 runs (27 to 31 atoms): 1,205 to 2,105 s each on 32 vCPUs (AMD EPYC, Intel Xeon).", "vibrations by B3LYP-D4 in C-PCM water, in PySCF, 2 runs (24 to 25 atoms): 1,393 to 1,807 s each on 16 vCPUs (AMD EPYC).", "a search of outer waters by a learned potential (OrbMol-v2, with a cheap continuum), 2 runs (63 to 64 atoms): 825 to 1,052 s each on 32 vCPUs (AMD EPYC, Intel Xeon).", "relaxation with outer waters by B3LYP-D4 in C-PCM water, in PySCF, 4 runs (63 to 64 atoms): 2,109 to 6,446 s each on 32 vCPUs (AMD EPYC, Intel Xeon).", "a search of outer waters by a learned potential (OrbMol-v2, with a cheap continuum), with a closed-shell stand-in for the centre, 2 runs (63 to 64 atoms): 1,834 to 2,283 s each on 32 vCPUs (AMD EPYC, Intel Xeon).", "vibrations with outer waters by B3LYP-D4 in C-PCM water, in PySCF, 12 runs (63 to 64 atoms): 2,713 to 5,257 s each on 32 vCPUs (AMD EPYC, Intel Xeon).", "def2-TZVPD single points in PySCF, in three functionals in SMD water (64 atoms): 1,375 s on 60 vCPUs (Intel Xeon).", "def2-TZVPD single points in PySCF, in three functionals in SMD water (63 atoms): 2,094 s on 32 vCPUs (AMD EPYC)."]}